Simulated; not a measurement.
{"formula": "Tb8CoGa3", "space_group": "P6_3mc", "property": "band gap", "method": {"name": "HSE06, without phonons or spin–orbit coupling", "program": "our DFT code", "known_error": "In our tests HSE06 gave no result for about one crystal in 500."}, "notes": ["The remaining notes are on the crystal's structure and ground state.", "Tb is calculated as trivalent, with its 4f electrons held in the core, so their moment and levels are left out. Its PAW file is pslibrary's, regenerated with an added f projector that was set by agreement with VASP.", "r²SCAN can choose the wrong magnetic order, or give one to a crystal that really has none."], "caution": "The crystal's structure or ground state is in some doubt; see the notes after the results.", "structure": {"cell": {"a": 10.008, "c": 6.937}, "sites": [["Tb", "2a", 0, 0, 0], ["Tb", "2b", "1/3", "2/3", 0.0994], ["Tb", "6c", 0.1722, 0.8278, 0.7802], ["Tb", "6c", 0.4631, 0.5369, 0.4802], ["Co", "2b", "1/3", "2/3", 0.7132], ["Ga", "6c", 0.1639, 0.8361, 0.2294]], "relaxed_in": "r²SCAN", "starting_structure": "a calculated one from the Materials Project"}, "values": {"band_gap_eV": null}, "ground_state": {"method": "r²SCAN", "program": "our DFT code", "energy_above_hull_meV_per_atom": 0, "band_gap_eV": 0.08, "magnetic_order_without_4f_moments": "antiferromagnetic", "kind_of_order_is_decided_in_this_method": false}, "notes_on_the_results": {"notes": ["HSE06 gave no result. It could not be settled whether the bands cross in HSE06.", "The remaining notes are on the crystal's structure and ground state.", "The magnetic order is undecided, since the lowest states are too close to rank with confidence. DFT often gives a metal weak moments, outside its 4f shells, that the real one lacks, so this one's may not be real.", "Calculated moments can open a gap as narrow as this crystal's in one that is really a metal, as r²SCAN's do in TaSe₂, though a real gap may also be wider."]}, "run_times": {"this_property": ["Our DFT code, HSE06 single point with band energies, 2 runs (48 atoms, 2×2×2 k-mesh, spin-polarised): 2.1 h (bands at 3 k-points) and 2.3 h (bands at 4 k-points) on 32 vCPUs (AMD EPYC).", "Our DFT code, HSE06 single point (48 atoms, 2×2×2 k-mesh, spin-polarised): 25 min on 32 vCPUs (AMD EPYC).", "Together these used 155 vCPU-hours."]}}